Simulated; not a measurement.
{"series": "Loss of a proton from Zr(IV) with n × phosphate, at a net charge of 0", "what_changes": "the number of ligands, n", "about": "These values are gathered from the members' own records, and the series may have further members that aren't given here. A pair of members is compared in the methods that have both. The methods disagree on it if two put it in opposite orders, each by more than any stated margin, and it's otherwise too close to tell if one is within that margin. Signs are counted likewise. A percentage is null where the mean size is within the margin. Agreement between methods doesn't show that they're right.", "quantities": [{"quantity": "pKa, with 12 outer waters", "methods_and_checks": ["Single points in def2-TZVPD and SMD water, with any CCSD(T) in a local approximation (DLPNO) and near its basis limit, on B3LYP-D4's structures and vibrations of the lowest forms that a learned potential proposed, at 25 °C. Any CCSD(T) has ωB97M-V's outer waters. All methods share their arrangements, which scatter by about 6 kJ/mol a solute, so small differences between members may be chance. Against 183 pKa values of complexes and oxoacids that were measured, or follow from measured constants, ωB97M-V's values with 12 outer waters were 1.6 powers of ten off on average (26% of their mean size), with a mean error of −0.3. The other methods' average misses were: PBE0-D3(BJ) 2.2, r²SCAN-D4 2.6, CCSD(T) 2.1 (on 81). Between like-charged cases that differ only in the ion or the ligand, the 1548 changes were off by 55% of their measured mean size, and 90% of the 1221 of a power of ten or more had the right sign. Within one oxidation state, the 563 changes were off by 80% of their measured mean size, and 85% of the 362 of a power of ten or more had the right sign. The check of ωB97M-V, whose marks were 2 powers of ten, 50% and 85%, was missed. "], "members": [{"member": "n = 1", "note": "[Zr(HPO₄)(OH)₂(H₂O)₃] ⇌ [Zr(HPO₄)(OH)₃(H₂O)₂]⁻ + H⁺.", "ωB97M-V": 5.0, "PBE0-D3(BJ)": 2.7, "r²SCAN-D4": 3.2, "CCSD(T)": 6.4}, {"member": "n = 2", "note": "[Zr(HPO₄)(H₂PO₄)(OH)(H₂O)₅] ⇌ [Zr(HPO₄)₂(OH)(H₂O)₂]⁻ + 3 H₂O + H⁺.", "ωB97M-V": 3.8, "PBE0-D3(BJ)": -0.2, "r²SCAN-D4": 2.2}], "agreement": {"margin": 0.5, "all methods": {"on_each_member's_sign": {"agree": 1, "disagree": 0, "too_close_to_tell": 1}, "on_each_pair's_order": {"agree": 1, "disagree": 0}}, "PBE0-D3(BJ) against ωB97M-V": {"on_each_member's_sign": {"agree": 1, "disagree": 0, "too_close_to_tell": 1}, "on_each_pair's_order": {"agree": 1, "disagree": 0}, "mean_difference": -3.15, "mean_absolute_difference_as_percent_of_the_mean_size": 71.6, "mean_absolute_difference_in_changes_between_members_as_percent_of_their_mean_size": 141.7}, "r²SCAN-D4 against ωB97M-V": {"on_each_member's_sign": {"agree": 2, "disagree": 0}, "on_each_pair's_order": {"agree": 1, "disagree": 0}, "mean_difference": -1.7, "mean_absolute_difference_as_percent_of_the_mean_size": 38.6, "mean_absolute_difference_in_changes_between_members_as_percent_of_their_mean_size": 16.7}}}, {"quantity": "pKa, with no outer waters", "methods_and_checks": ["Single points in def2-TZVPD and SMD water, with any CCSD(T) in a local approximation (DLPNO) and near its basis limit, on B3LYP-D4's structures and vibrations of the lowest forms that a learned potential proposed, at 25 °C. Each species' form was chosen by ωB97M-V, allowing for outer waters, and so needn't be its lowest without them, or in another method. Against 184 pKa values of complexes and oxoacids that were measured, or follow from measured constants, ωB97M-V's values with no outer waters were 3.7 powers of ten off on average (61% of their mean size), with a mean error of −1.6. The other methods' average misses were: PBE0-D3(BJ) 3.7, r²SCAN-D4 3.6, LC-ωPBE-D3(BJ) 3.8, CCSD(T) 4.3 (on 98). Between like-charged cases that differ only in the ion or the ligand, the 1583 changes were off by 91% of their measured mean size, and 87% of the 1256 of a power of ten or more had the right sign. Within one oxidation state, the 564 changes were off by 118% of their measured mean size, and 85% of the 363 of a power of ten or more had the right sign. The check of ωB97M-V, whose marks were 2 powers of ten, 50% and 85%, was missed. "], "members": [{"member": "n = 1", "note": "[Zr(HPO₄)(OH)₂(H₂O)₃] ⇌ [Zr(HPO₄)(OH)₃(H₂O)₂]⁻ + H⁺.", "ωB97M-V": 2.2, "PBE0-D3(BJ)": 3.5, "r²SCAN-D4": 2.9, "LC-ωPBE-D3(BJ)": 4.3, "CCSD(T)": 5.2}, {"member": "n = 2", "note": "[Zr(HPO₄)(H₂PO₄)(OH)(H₂O)₄] ⇌ [Zr(HPO₄)₂(OH)(H₂O)₂]⁻ + 2 H₂O + H⁺.", "ωB97M-V": -2.2, "PBE0-D3(BJ)": 1.1, "r²SCAN-D4": 0.6, "LC-ωPBE-D3(BJ)": 0.2}], "agreement": {"margin": 0.5, "all methods": {"on_each_member's_sign": {"agree": 1, "disagree": 1}, "on_each_pair's_order": {"agree": 1, "disagree": 0}}, "PBE0-D3(BJ) against ωB97M-V": {"on_each_member's_sign": {"agree": 1, "disagree": 1}, "on_each_pair's_order": {"agree": 1, "disagree": 0}, "mean_difference": 2.3, "mean_absolute_difference_as_percent_of_the_mean_size": 104.5, "mean_absolute_difference_in_changes_between_members_as_percent_of_their_mean_size": 45.5}, "r²SCAN-D4 against ωB97M-V": {"on_each_member's_sign": {"agree": 1, "disagree": 1}, "on_each_pair's_order": {"agree": 1, "disagree": 0}, "mean_difference": 1.75, "mean_absolute_difference_as_percent_of_the_mean_size": 79.5, "mean_absolute_difference_in_changes_between_members_as_percent_of_their_mean_size": 47.7}, "LC-ωPBE-D3(BJ) against ωB97M-V": {"on_each_member's_sign": {"agree": 1, "disagree": 0, "too_close_to_tell": 1}, "on_each_pair's_order": {"agree": 1, "disagree": 0}, "mean_difference": 2.25, "mean_absolute_difference_as_percent_of_the_mean_size": 102.3, "mean_absolute_difference_in_changes_between_members_as_percent_of_their_mean_size": 6.8}}}]}